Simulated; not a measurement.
{"material": "amorphous Al₀.₅Si₀.₅N₁.₁₇ on GaN", "family": "amorphous insulators on GaN and silicon carbide", "design": {"channel": "GaN", "host": "Si", "guest": "Al", "share": 0.5, "nitrogen": 1}, "what": "one cell of amorphous Al₀.₅Si₀.₅N₁.₁₇", "formula": "Al30N70Si30", "method": "Quenched from the melt with the learned potential PET-MAD, which also gave the vibrations, and relaxed with its cell in r²SCAN (our DFT code). The gap with vibrations is from one snapshot, so its difference from the gap at rest is noisy. A gap is at Γ. It passes over one filled level for every 20 anions, and up to as many empty ones that are spread over fewer than ten atoms. The optical permittivity is from r²SCAN in VASP.", "check_against_measurements": {"summary": "Barriers for holes were compared with 18 photoemission values from three groups, mostly of simple oxides on GaN. A change of insulator within one group's values was 0.63 eV off, against 1.03 eV for predicting no change, but among the metal oxides alone it was hardly better than predicting no change. Barriers for electrons failed the same check (1.6 eV off, no better than no change), and oxynitrides, the interface's own dipole and the other properties are unchecked.", "properties": {"barrier for holes": {"bar": "missed, with an error in a change of 0.63 eV, where 0.5 was allowed and predicting no change gives 1.03", "least_change_taken_as_resolved": "0.65 eV"}}, "failed": {"barrier for electrons": "an error in a change of 1.63 eV, against a bar of 0.50 and 1.60 for predicting no change"}}, "known_limit": "Against 12 measured cases on GaN and SiC, ten of this method's conduction edges were within about 0.8 eV, as often high as low. MgO's was about 3 eV too low, and that of an oxide of Al and Ti 1.5 eV too high. So a change in the barrier for electrons between insulators was no better than predicting none.", "caveats": ["By our own rule, a cell is partly crystallised if its cations' strongest Bragg peak is over half a perfect crystal's. Glassy ones have 0.15 to 0.4 of it, and some lie between.", "The hybrid's gaps of these glasses can miss those of real films by about 2 eV either way. Silica's is 9.9 eV against a measured 8.9 (Afanas'ev and Stesmans, 2000), and MgO's barriers on GaN are 2.3 eV for holes and 0.1 for electrons, against a measured 1.2 and 2.8 (Supardan and colleagues, 2019)."], "quench_ps": 13.8, "partly_crystallised": false, "density_g_cm3": 2.871, "optical_permittivity_zz": 4.128, "gap_ev": {"r2scan": 2.538, "hse06": 3.39, "dielectric_dependent_pbe0": 4.073, "dielectric_dependent_pbe0_with_vibrations": 3.972}, "cations": {"Al": {"anions_around": 4.033, "median_bond_angstrom": 1.892}, "Si": {"anions_around": 3.967, "median_bond_angstrom": 1.742}}, "largest_force_left_ev_angstrom": 0.034, "structure_from_learned_potential": {"lattice_angstrom": [[11.539, 0.0, 0.0], [0.0, 11.539, 0.0], [0.0, 0.0, 11.539]], "sites_fractional": [["Al", 0.6334, 0.6064, 0.3726], ["Al", 0.607, 0.7103, 0.014], ["Si", 0.5184, 0.8207, 0.8247], ["N", 0.1305, 0.5179, 0.1876], ["N", 0.5126, 0.6034, 0.0795], ["Al", 0.976, 0.28, 0.3803], ["Al", 0.9911, 0.2202, 0.7931], ["Al", 0.2436, 0.509, 0.8123], ["N", 0.4924, 0.6812, 0.3531], ["N", 0.5538, 0.7182, 0.7185], ["Si", 0.8862, 0.4485, 0.5596], ["Al", 0.0761, 0.5821, 0.6777], ["Si", 0.5029, 0.3039, 0.7429], ["N", 0.6186, 0.2178, 0.79], ["N", 0.9795, 0.6171, 0.0024], ["N", 0.3748, 0.2267, 0.7695], ["N", 0.7578, 0.7121, 0.3377], ["Si", 0.2171, 0.2098, 0.398], ["Si", 0.0739, 0.0899, 0.2163], ["N", 0.751, 0.7012, 0.0684], ["Al", 0.6377, 0.4125, 0.5377], ["N", 0.0015, 0.3554, 0.5265], ["N", 0.6599, 0.2988, 0.421], ["N", 0.0062, 0.7068, 0.3512], ["N", 0.75, 0.9616, 0.7601], ["Al", 0.6726, 0.8477, 0.3622], ["Si", 0.3881, 0.6842, 0.0329], ["N", 0.1533, 0.8805, 0.9048], ["Si", 0.201, 0.6453, 0.1776], ["Si", 0.5898, 0.1868, 0.489], ["N", 0.2471, 0.9985, 0.7068], ["N", 0.444, 0.7047, 0.8953], ["N", 0.4877, 0.9677, 0.7964], ["Al", 0.1438, 0.7087, 0.4279], ["Si", 0.366, 0.333, 0.2348], ["N", 0.2896, 0.2906, 0.1233], ["Si", 0.1203, 0.3339, 0.6155], ["N", 0.2995, 0.9145, 0.3061], ["N", 0.6796, 0.1725, 0.2176], ["Al", 0.7609, 0.9109, 0.1299], ["Al", 0.9195, 0.282, 0.1089], ["N", 0.6652, 0.4979, 0.2632], ["Si", 0.8884, 0.0941, 0.0034], ["Al", 0.3763, 0.3407, 0.4982], ["N", 0.0172, 0.3921, 0.0558], ["N", 0.9539, 0.3667, 0.8167], ["N", 0.3504, 0.5757, 0.7135], ["Al", 0.745, 0.2328, 0.6916], ["Al", 0.7216, 0.9433, 0.593], ["Al", 0.3934, 0.7806, 0.2797], ["N", 0.0168, 0.8947, 0.7012], ["Al", 0.3602, 0.0596, 0.8043], ["Si", 0.2505, 0.886, 0.1576], ["Al", 0.5831, 0.7102, 0.5677], ["N", 0.2483, 0.0727, 0.4533], ["Al", 0.185, 0.4012, 0.0743], ["N", 0.9999, 0.081, 0.8933], ["N", 0.692, 0.1136, 0.5788], ["Si", 0.9864, 0.8698, 0.555], ["N", 0.6255, 0.8356, 0.9249], ["N", 0.8034, 0.9731, 0.9909], ["N", 0.8112, 0.2219, 0.002], ["N", 0.1219, 0.8613, 0.4925], ["Si", 0.5751, 0.071, 0.2489], ["N", 0.8512, 0.5198, 0.432], ["Al", 0.6231, 0.4556, 0.9292], ["N", 0.2275, 0.2727, 0.5317], ["Al", 0.3828, 0.0643, 0.3405], ["Al", 0.9104, 0.0075, 0.7448], ["N", 0.3519, 0.4953, 0.477], ["Si", 0.8368, 0.6459, 0.9553], ["Al", 0.6164, 0.0584, 0.7834], ["N", 0.9685, 0.1283, 0.1261], ["N", 0.6175, 0.5655, 0.5233], ["N", 0.8831, 0.5634, 0.2015], ["Si", 0.2429, 0.2541, 0.8379], ["N", 0.2552, 0.1223, 0.9245], ["N", 0.511, 0.2992, 0.5836], ["N", 0.8426, 0.7533, 0.8467], ["N", 0.875, 0.9699, 0.5419], ["Si", 0.3868, 0.5705, 0.3545], ["N", 0.1664, 0.64, 0.5615], ["N", 0.7592, 0.5309, 0.8954], ["N", 0.5301, 0.0862, 0.3971], ["N", 0.6422, 0.9353, 0.2353], ["N", 0.863, 0.1732, 0.41], ["Si", 0.2737, 0.5477, 0.5916], ["Al", 0.0384, 0.463, 0.9051], ["N", 0.8594, 0.335, 0.2616], ["N", 0.0659, 0.9763, 0.3049], ["Si", 0.8241, 0.7016, 0.1972], ["Si", 0.4757, 0.6013, 0.7763], ["Si", 0.7567, 0.2384, 0.3269], ["N", 0.1171, 0.6051, 0.8304], ["N", 0.7675, 0.3823, 0.637], ["N", 0.4289, 0.463, 0.2491], ["Si", 0.1784, 0.9527, 0.3968], ["Si", 0.8474, 0.1125, 0.5388], ["N", 0.8818, 0.8351, 0.1866], ["N", 0.916, 0.5505, 0.6705], ["N", 0.5942, 0.3791, 0.0639], ["N", 0.8909, 0.1569, 0.6813], ["N", 0.2093, 0.3826, 0.9077], ["Si", 0.8852, 0.6723, 0.425], ["N", 0.1374, 0.2229, 0.7247], ["Si", 0.7603, 0.8751, 0.8844], ["Si", 0.5567, 0.4848, 0.1633], ["Al", 0.8658, 0.6989, 0.6996], ["Al", 0.018, 0.8315, 0.2515], ["N", 0.5265, 0.4515, 0.8018], ["N", 0.1806, 0.4521, 0.6696], ["Si", 0.1469, 0.9124, 0.7604], ["N", 0.1392, 0.7836, 0.1512], ["N", 0.6325, 0.8478, 0.512], ["Al", 0.1208, 0.7082, 0.9577], ["N", 0.898, 0.7478, 0.5545], ["Al", 0.3188, 0.1373, 0.086], ["Al", 0.8326, 0.4531, 0.7751], ["Si", 0.1391, 0.0237, 0.959], ["Al", 0.2269, 0.1259, 0.6142], ["N", 0.273, 0.6639, 0.3109], ["N", 0.3533, 0.2577, 0.3568], ["N", 0.3771, 0.8096, 0.1189], ["N", 0.1889, 0.0253, 0.1103], ["N", 0.4393, 0.0914, 0.1835], ["Al", 0.6809, 0.2509, 0.0808], ["N", 0.1043, 0.2136, 0.3057], ["Si", 0.8092, 0.4741, 0.2894], ["N", 0.2549, 0.6233, 0.0345], ["Si", 0.999, 0.5258, 0.1229]]}, "structure_after_r2scan": {"lattice_angstrom": [[11.607, 0.192, 0.021], [0.192, 11.3, -0.309], [0.021, -0.309, 11.619]], "sites_fractional": [["Al", 0.6299, 0.6043, 0.3687], ["Al", 0.6184, 0.6903, 0.9904], ["Si", 0.5224, 0.8221, 0.8292], ["N", 0.1309, 0.5218, 0.1769], ["N", 0.5228, 0.5857, 0.0661], ["Al", 0.9761, 0.2818, 0.3843], ["Al", 0.9845, 0.2288, 0.7982], ["Al", 0.2428, 0.5203, 0.8232], ["N", 0.4879, 0.6697, 0.3414], ["N", 0.5468, 0.7198, 0.7158], ["Si", 0.884, 0.4562, 0.5639], ["Al", 0.0761, 0.5796, 0.6829], ["Si", 0.4972, 0.303, 0.7414], ["N", 0.6146, 0.2195, 0.7893], ["N", 0.9754, 0.6146, 0.0065], ["N", 0.3692, 0.2232, 0.7645], ["N", 0.753, 0.7117, 0.3395], ["Si", 0.2141, 0.2111, 0.4036], ["Si", 0.0791, 0.089, 0.2151], ["N", 0.7489, 0.7188, 0.0746], ["Al", 0.6364, 0.417, 0.5398], ["N", 0.0013, 0.3579, 0.5325], ["N", 0.6608, 0.2989, 0.4219], ["N", 0.0036, 0.7056, 0.3495], ["N", 0.7523, 0.9629, 0.7599], ["Al", 0.6667, 0.8546, 0.3608], ["Si", 0.3981, 0.6767, 0.0306], ["N", 0.1547, 0.8778, 0.9011], ["Si", 0.207, 0.6421, 0.1682], ["Si", 0.594, 0.1893, 0.49], ["N", 0.2397, 0.9915, 0.705], ["N", 0.4569, 0.7035, 0.8992], ["N", 0.487, 0.9701, 0.8046], ["Al", 0.1418, 0.6976, 0.4246], ["Si", 0.3864, 0.2935, 0.2257], ["N", 0.2844, 0.2855, 0.1255], ["Si", 0.1188, 0.3368, 0.6213], ["N", 0.3025, 0.919, 0.3008], ["N", 0.6871, 0.1678, 0.2177], ["Al", 0.7534, 0.8956, 0.122], ["Al", 0.9227, 0.2801, 0.1107], ["N", 0.668, 0.4896, 0.2586], ["Si", 0.8924, 0.0885, 0.0037], ["Al", 0.3745, 0.3392, 0.4974], ["N", 0.0173, 0.3849, 0.0548], ["N", 0.9439, 0.3809, 0.82], ["N", 0.343, 0.5873, 0.7188], ["Al", 0.7418, 0.241, 0.6964], ["Al", 0.7295, 0.9467, 0.5924], ["Al", 0.3917, 0.7747, 0.2781], ["N", 0.0147, 0.8749, 0.7005], ["Al", 0.3542, 0.056, 0.8004], ["Si", 0.2519, 0.8837, 0.1546], ["Al", 0.5936, 0.7175, 0.5722], ["N", 0.2446, 0.0711, 0.4587], ["Al", 0.1817, 0.3926, 0.076], ["N", 0.9997, 0.0796, 0.8889], ["N", 0.698, 0.1189, 0.5752], ["Si", 0.9903, 0.8654, 0.5482], ["N", 0.632, 0.8338, 0.9231], ["N", 0.8041, 0.9719, 0.9957], ["N", 0.817, 0.2207, 0.0027], ["N", 0.1254, 0.8595, 0.4863], ["Si", 0.5792, 0.0752, 0.2498], ["N", 0.8538, 0.5191, 0.4318], ["Al", 0.6031, 0.4584, 0.9387], ["N", 0.2284, 0.2757, 0.5377], ["Al", 0.3829, 0.0717, 0.348], ["Al", 0.9118, 0.0094, 0.7396], ["N", 0.3496, 0.4967, 0.4767], ["Si", 0.837, 0.6546, 0.9606], ["Al", 0.6148, 0.0588, 0.792], ["N", 0.9767, 0.1232, 0.1227], ["N", 0.6164, 0.5698, 0.5173], ["N", 0.8786, 0.5598, 0.2004], ["Si", 0.2378, 0.2573, 0.8354], ["N", 0.2492, 0.124, 0.92], ["N", 0.5097, 0.2996, 0.5839], ["N", 0.8517, 0.7563, 0.8536], ["N", 0.8849, 0.9754, 0.5474], ["Si", 0.3861, 0.5586, 0.3494], ["N", 0.1563, 0.6372, 0.5623], ["N", 0.7358, 0.5507, 0.903], ["N", 0.5326, 0.0879, 0.3958], ["N", 0.6324, 0.9314, 0.2298], ["N", 0.8673, 0.1748, 0.4138], ["Si", 0.2707, 0.5511, 0.5954], ["Al", 0.0377, 0.4695, 0.9081], ["N", 0.8639, 0.329, 0.264], ["N", 0.0721, 0.976, 0.3006], ["Si", 0.8217, 0.7038, 0.2029], ["Si", 0.4732, 0.6032, 0.7722], ["Si", 0.7617, 0.2363, 0.3282], ["N", 0.1102, 0.6148, 0.8345], ["N", 0.7645, 0.3923, 0.6399], ["N", 0.4358, 0.4394, 0.2488], ["Si", 0.18, 0.9512, 0.3945], ["Si", 0.8497, 0.1194, 0.5413], ["N", 0.8761, 0.8409, 0.2004], ["N", 0.9152, 0.562, 0.6746], ["N", 0.5892, 0.3618, 0.0586], ["N", 0.8878, 0.1632, 0.6869], ["N", 0.2049, 0.389, 0.9097], ["Si", 0.8829, 0.6729, 0.4228], ["N", 0.1312, 0.2253, 0.7262], ["Si", 0.7626, 0.8784, 0.8833], ["Si", 0.5568, 0.471, 0.1637], ["Al", 0.8966, 0.7251, 0.7049], ["Al", 0.0162, 0.83, 0.2516], ["N", 0.5186, 0.4518, 0.8015], ["N", 0.1852, 0.454, 0.677], ["Si", 0.1475, 0.8987, 0.7565], ["N", 0.1397, 0.782, 0.1426], ["N", 0.6331, 0.8555, 0.5128], ["Al", 0.1209, 0.7165, 0.9648], ["N", 0.8945, 0.7516, 0.5511], ["Al", 0.3149, 0.1353, 0.0759], ["Al", 0.8235, 0.4735, 0.7777], ["Si", 0.1379, 0.0255, 0.9541], ["Al", 0.2263, 0.1246, 0.6166], ["N", 0.271, 0.6595, 0.3062], ["N", 0.3478, 0.2488, 0.3589], ["N", 0.3798, 0.8041, 0.1203], ["N", 0.1954, 0.0226, 0.105], ["N", 0.4446, 0.1285, 0.1845], ["Al", 0.686, 0.2411, 0.0811], ["N", 0.1052, 0.2142, 0.3091], ["Si", 0.8102, 0.4719, 0.2891], ["N", 0.2653, 0.6194, 0.0254], ["Si", 0.9969, 0.5237, 0.1225]]}, "run_times": ["r²SCAN and HSE06 on the channel's crystal in our DFT code (4 atoms): 11 s on 16 vCPUs (Intel Xeon).", "melt, quench and vibrations of the glass with PET-MAD, 6 runs (130 atoms): 1,259 to 3,785 s each on 4 vCPUs (AMD EPYC, Intel Xeon).", "r²SCAN relaxation of the glass in our DFT code, 5 runs (130 atoms): 117 to 394 s each on 16 vCPUs (AMD EPYC, Intel Xeon).", "levels of the glass in our DFT code, once with HSE06 and twice with dielectric-dependent PBE0, 5 runs (130 atoms): 137 to 277 s each on 16 vCPUs (AMD EPYC, Intel Xeon).", "r²SCAN relaxation of the glass in our DFT code, with no result: 255 s on 16 vCPUs (Intel Xeon).", "melt and quench of the insulator on the channel with PET-MAD, 10 runs (317 atoms): 1,674 to 2,079 s each on 16 vCPUs (AMD EPYC).", "r²SCAN relaxation of the stack in our DFT code, 10 runs (407 atoms): 383 to 611 s each on 16 vCPUs (AMD EPYC, Intel Xeon)."]}